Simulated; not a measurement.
{"formula": "Bi4Ge3O12", "space_group": "I-43d", "property": "point defect", "of": {"defect": "O vacancy"}, "method": {"name": "r²SCAN supercell at one k-point, searched from several starting structures in PBEsol, corrected for its size, and set against HSE06's band edges", "program": "VASP 6.6.1, with our DFT code for the band edges and the permittivity, and pydefect 0.10.1 for the correction", "known_error": "Seven anion vacancies' levels were 0.6 eV from measured ones on average; formation energies were 0.5 eV off for Schottky and Frenkel pairs, nearly all in halides, and a like calculation of neutral oxygen vacancies was 0.8 eV off."}, "notes": ["Charges from +2 to −4 were calculated, in a supercell of 76 atoms whose images lie 10.5 Å apart. There, at one k-point, VASP relaxed 14 defect structures with PBEsol, and then, with r²SCAN, the best at each charge that the defect held. A relaxation stops, often at its first step in the second functional, once it is predicted to gain under 4 meV more in the first or 8 meV in the second, and that gain is counted. One that runs out of steps may have up to 50 meV left. The size correction (after Kumagai and Oba) uses a static permittivity of 15.5.", "A charge more negative than −2 would be unusual for this defect, and isn't counted. Its last electrons may be trapped on the host's atoms beside it. Whether a charge more negative than 0 is stable isn't known, since that turns on an energy that this method can't give.", "Only the nearest neighbours are listed, so longer bonds may be left out. In such a compound of Bi, HSE06's gap may be too wide as well as too narrow, and the levels' depths err with it. The edges' error also passes into the formation energies of charged states, and of those with a shallow or localised carrier.", "The remaining notes are on the crystal's structure and ground state.", "With spin–orbit coupling a gap in r²SCAN is usually too narrow, so it needn't be nearer the real one than the gap without."], "caution": "Some of these results are doubtful; see the notes after them.", "structure": {"cell": {"a": 10.543}, "sites": [["Bi", "16c", 0.0865, 0.0865, 0.0865], ["Ge", "12a", 0.375, 0, 0.25], ["O", "48e", 0.0383, 0.1238, 0.6804]], "relaxed_in": "r²SCAN", "starting_structure": "a measured one from the Crystallography Open Database"}, "values": {"host_band_gap_eV": 4.96, "stable_charges": [2, 0], "further_charges_may_be_stable": true, "transition_levels": [{"charges": "+2/0", "above_valence_band_eV": 1.93, "below_conduction_band_eV": 3.03}], "formation_energy_with_fermi_level_at_valence_band_top_eV": {"+2": -2.75, "+1": -0.47, "0": 1.11}, "formation_energy_with_fermi_level_in_mid_gap_eV": 1.11, "growth_for_these_energies": {"favours_the_defect": "most", "chemical_potentials_from_elements_at_0_K_eV": {"O": -2.35}, "in_equilibrium_with": ["elemental Bi", "solid GeO₂ from the Materials Project"]}, "opposite_growth": {"chemical_potentials_from_elements_at_0_K_eV": {"O": -1.1}, "in_equilibrium_with": ["O₂ gas at 1000 K and 1 bar"], "adds_to_formation_energy_eV": 1.25}, "capture_of_a_carrier": {"charge_before": 2, "captures": "electron", "zero_phonon_line_eV": 2.67, "relaxation_energy_eV": 1.81, "mean_phonon_energy_meV": 17, "huang_rhys_factor": 103.6, "classical_barrier_to_nonradiative_capture_eV": 0.1, "emission_peak_if_radiative_eV": 0.86, "emission_width_at_300_K_eV": 0.73}}, "ground_state": {"method": "r²SCAN", "program": "our DFT code", "energy_above_hull_meV_per_atom": 0, "magnetic_order": "none"}, "notes_on_the_results": {"notes": ["Aligned by the mean electrostatic potential, HSE06's valence-band top lies 0.51 eV below r²SCAN's, and its conduction-band bottom 0.27 eV above r²SCAN's, whose gap is 4.17 eV with the supercell's settings. These values leave out spin–orbit coupling, which narrows the ground state's gap by 0.47 eV. Unless it is said below, a deep level stays put while those edges move, so its depth changes by that edge's shift.", "The level (+2/0) takes more than one electron at once (negative U), and there the charge +1 lies 0.36 eV higher.", "At a charge of +2, one Ge atom nearby moves 1.0 Å away from the site, and then has 4 O at 1.74 to 1.96 Å. At a charge of 0, its nearest Ge (at first 1.75 Å away) moves about 0.35 Å inwards. At a charge of −3, with one unpaired electron and 37% of the atoms' spin on one Bi, one O atom nearby moves 1.6 Å, and then has 1 Ge at 1.89 Å and 2 Bi at 2.30 Å. At a charge of −4, one O atom nearby moves 1.3 Å, and then has 1 Ge at 1.88 Å and 1 Bi at 2.21 Å, while one other O atom moves 0.7 Å away from the site.", "At a charge of −2 it or the atoms near it can rearrange, but the best such structure that was found misses being stable by 0.10 eV where it comes nearest: its nearest Ge (at first 1.75 Å away) moves about 0.3 Å inwards.", "At a charge of +2 the defect can capture an electron from the conduction-band bottom, which frees 2.67 eV. The atoms then move, by 13.8 amu^½ Å in mass-weighted distance, and give 1.81 eV to phonons, so the emission peaks at 0.86 eV. Of that relaxation, 0.25 eV is the correction for the cell's size, mostly for the ions' polarisation beyond it. The motion and its forces are only those within the cell. By the forces that set off that motion, the phonons' mean energy is 17 meV, and so the Huang–Rhys factor is 104. That makes the band 0.42 eV wide at half its height in the cold, and 0.73 eV at 300 K. The two states' parabolas cross 0.10 eV up, which is the classical barrier to capture without light. Any error in HSE06's gap passes into these energies. This capture is at the level (+2/+1), 2.29 eV above the valence-band top and 2.67 eV below the conduction-band bottom. That isn't among the levels above, since the state at a charge of +1 misses being stable by 0.36 eV where it comes nearest. In that state, with one unpaired electron and 37% of the atoms' spin on one Ge, its nearest Ge (at first 1.75 Å away) moves about 0.05 Å inwards. Stiff modes rule the phonons' mean energy, so the Huang–Rhys factor is a lower bound. The electron is taken from its band's edge, though by this method it first traps itself in this crystal, by 0.43 eV, which would lower the zero-phonon line by as much. In our tests in GaN, this method's emission peaks were 0.15 to 0.9 eV too low.", "These numbers aren't settled, and are only for information. With the Fermi level at the valence-band top, the formation energy came out at 5.30 eV at a charge of −1, 8.96 eV at −2, 12.73 eV at −3 and 17.69 eV at −4. Counted from the valence-band top, the runs put the level (0/−3) at 3.88 eV and the level (−3/−4) at 4.95 eV.", "O₂ is taken as no richer than at 1000 K and 1 bar, and all else is at 0 K. With the Fermi level less than 1.38 eV above the valence-band top its energy is below zero, so it would form until it had pushed the Fermi level back.", "The remaining notes are on the crystal's structure and ground state.", "The ground state's band edges weren't searched for again with spin–orbit coupling, so its gap with that may be too wide.", "Without spin–orbit coupling, a wide gap in r²SCAN of an oxide of Bi is typically within about 10% of the measured edge of absorption."]}, "run_times": {"this_property": ["Our DFT code, HSE06 single point with band energies (38 atoms, 2×2×2 k-mesh, bands at 2 k-points): 2.6 min on 16 vCPUs (Intel Xeon).", "Our DFT code, r²SCAN single point with band energies (38 atoms, 32 k-points, bands at 4 k-points): 48 s on 4 vCPUs (Intel Xeon).", "Our DFT code, r²SCAN DFPT Γ-point phonons, permittivity and Born charges with their ground state (38 atoms, 3×3×3 k-mesh): 12 min on 16 vCPUs (Intel Xeon).", "pydefect, finite-size charge corrections, 20 runs: 2 to 3 s each on 4 vCPUs (Intel Xeon), summing to 43 s.", "Its runs, timed or not, include those on the perfect crystal, and any on an element, but not those behind its hull of competing phases."]}}